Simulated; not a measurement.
{"formula": "SrMn2C2", "space_group": "I4/mmm", "property": "electric field gradients and quadrupole couplings", "method": {"name": "r²SCAN", "program": "dft", "known_error": "In our tests on 74 crystals, none a known magnet or with a U, 83 quadrupole couplings lay typically 10% from the measured ones, but small ones can be far off, and in four salts with nearly degenerate d orbitals Fe's Mössbauer splittings were mostly 1.6 to 3 times too large."}, "notes": ["The gradients are for atoms at rest. Vzz is the tensor's principal value of largest size. A coupling is the size of eQVzz/h, for the isotope's tabulated quadrupole moment Q (Stone, IAEA, INDC(NDS)-0833, 2021).", "The gradients are those of the magnetic state, whose order, uneven filling of the orbitals or slight distortion can give a site a gradient or an asymmetry that the structure's symmetry forbids. Where it makes a site's atoms differ, the largest is given. An NQR line leaves out the hyperfine field of that order, which would split it.", "The remaining notes are on the crystal's structure and ground state.", "r²SCAN can give a metal moments that are too large, or that the real one lacks, and can choose the wrong order."], "caution": "Some of these results are doubtful; see the notes after them.", "values": {"sites": {"Sr": {"Vzz_1e21_V_per_m2": -8.23, "asymmetry": 0.0, "isotope": "87Sr", "quadrupole_coupling_size_MHz": 60.7, "highest_NQR_line_MHz": 10.1}, "Mn": {"Vzz_1e21_V_per_m2": 6.1, "asymmetry": 0.0, "Vzz_axis": "along c", "isotope": "55Mn", "quadrupole_coupling_size_MHz": 48.6, "highest_NQR_line_MHz": 14.6}, "C": {"Vzz_1e21_V_per_m2": 0.69, "asymmetry": 0.0}}}, "structure": {"cell": {"a": 3.473, "c": 11.144}, "sites": [["Sr", "2a", 0, 0, 0], ["Mn", "4d", 0, 0.5, 0.25], ["C", "4e", 0, 0, 0.337]], "relaxed_in": "r²SCAN", "starting_structure": "a calculated one from the Alexandria database"}, "ground_state": {"method": "r²SCAN", "program": "dft", "energy_above_hull_meV_per_atom": 46, "magnetic_order": "antiferromagnetic"}, "notes_on_the_results": {"notes": ["By Löwdin's projections, Mn's d orbitals hold 5.73 electrons, and dxy + dx²−y² − (dxz + dyz)/2 − dz² is −0.02, with z along the axis of Vzz. These counts move charge from anions to cations, so they compare only between sites with like neighbours, and to about 0.03 electron. A positive imbalance makes Vzz more positive, but uneven p orbitals, which aren't counted, often outweigh it.", "At Sr and C, a coarser mesh of k-points may change the gradient by up to a quarter, or by 0.04 × 10²¹ V/m² where it is small."]}, "run_times": {"this_property": ["r²SCAN single point with electric field gradients, 2 runs (10 atoms, spin-polarised): 27 s (1,296 k-points) and 50 s (2,890 k-points) on 16 vCPUs (AMD EPYC).", "r²SCAN single point (10 atoms, 600 k-points, spin-polarised): 53 s on 4 vCPUs (AMD EPYC).", "Together these used 24 vCPU-minutes."]}}